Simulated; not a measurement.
{"formula": "LaCoO3", "space_group": "C2/c", "property": "band gap", "method": {"name": "HSE06, without phonons or spin–orbit coupling, but for the values that name the coupling", "program": "dft", "known_error": "In our tests on eight compounds of Cr, Fe, Co or Ni without moments, HSE06's gap was always wider than the measured one, by 0.5 to 2.3 eV, about as much as it lay above plain r²SCAN's."}, "notes": ["If this gap lies between the filled and the empty d levels of Co, HSE06 may overstate it, since in pyrite it sets such levels over 1 eV farther apart than GW does (Zhang and Jiang, 2021, Front. Chem. 9, 747972).", "Coordinates of k are in the reciprocal axes of the conventional cell.", "The remaining notes are on the crystal's structure and ground state.", "A crystal with this formula and space group has been made, but this one began from another, predicted structure, and needn't have the same arrangement of atoms."], "structure": {"cell": {"a": 5.331, "b": 9.175, "c": 4.827, "beta": 100.44}, "sites": [["La", "4e", 0, 0.3327, 0.25], ["Co", "4a", 0, 0, 0], ["O", "4e", 0, 0.8384, 0.25], ["O", "8f", 0.2441, 0.0795, 0.3058]], "relaxed_in": "r²SCAN+U (U = 2.3 eV on Co)", "starting_structure": "a calculated one from the Alexandria database"}, "values": {"band_gap_eV": 3.64, "gap_type": "indirect", "valence_top_at": "zone-boundary point k = (0, 1, 0)", "conduction_bottom_at": "Γ", "least_direct_gap_eV": 3.78, "least_direct_gap_at": "Γ", "band_gap_with_spin_orbit_eV": 3.64}, "measured": ["Measured on LaCoO3 (R-3c): band gap 0.3 eV (at an unstated temperature, by optical conductivity).", "Measured on LaCoO3 (rhombohedral distorted perovskite, R-3c): band gap 0.6 eV.", "Measured on LaCoO3 (R-3c): band gap 0.3 eV.", "Measured on LaCoO3 (perovskite, R-3c): band gap 0.8 eV (approximate value)."], "ground_state": {"method": "r²SCAN+U", "program": "dft", "energy_above_hull_meV_per_atom": 56, "band_gap_eV": 2.42, "magnetic_order": "none"}, "notes_on_the_results": {"notes": ["Spin–orbit coupling doesn't change the gap in r²SCAN on this structure, and so is taken not to change HSE06's.", "In r²SCAN the coupling makes the gap direct.", "The remaining notes are on the crystal's structure and ground state.", "The crystal lies 56 meV per atom above another structure of this formula, one from the Materials Project in space group R-3c."]}, "run_times": {"this_property": ["HSE06 single point with band energies (10 atoms, 80 k-points, bands at 6 k-points): 17 s on 16 vCPUs (AMD EPYC).", "r²SCAN single point, 2 runs (10 atoms): 8 s (80 k-points) and 18 s (336 k-points) on 4 vCPUs (AMD EPYC).", "r²SCAN single point with band energies, 2 runs (10 atoms, 80 k-points): 10 s (bands at 5 k-points) and 18 s (bands at 156 k-points) on 4 vCPUs (AMD EPYC).", "r²SCAN+SOC single point with band energies (10 atoms, 80 k-points, with a search for the band edges over many further k-points): 12 s on 16 vCPUs (AMD EPYC).", "Together these used 11 vCPU-minutes.", "Of these, the runs added for a hybrid functional (methods run: HSE06) used 4.5 vCPU-minutes.", "Of these, the runs added for a study of the band edges with spin–orbit coupling (methods run: r²SCAN, r²SCAN+SOC) used 6.8 vCPU-minutes.", "A calculation may also rest on runs that weren't added for it."]}}